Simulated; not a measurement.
{"material": "amorphous SiO₂/largely crystalline HfO₂ with an oxide layer of 50% Mg and 50% V, at 3.6×10¹⁴ cations/cm²", "family": "thinner and thicker dipole layers between amorphous silica and largely crystalline hafnia", "design": {"dopant": "V", "codopant": "Mg", "share": 50, "cations": 4}, "added_cations_1e14_per_cm2": {"Mg": 1.81, "V": 1.81}, "method": "Learned potentials made this structure. NEP89 quenched the two films, and PET-MAD relaxed them, and then, with every mass set to 25 u, melted the middle of the stack at 5000 K, held it at 3200 K for 4.5 ps, cooled it to 1400 K in 9 ps and then to 100 K, and relaxed it. r²SCAN at 500 eV (PAW, Γ point, dipole correction) then relaxed it for up to 12 steps, towards 0.12 eV/Å. Atoms tagged 0 stayed where the potentials put them, and those tagged 2 moved as one body. The undoped stacks' and crystalline oxides' values were calculated beforehand in the DFT code, with the same PAW files. A threshold shift is the vacuum step of a blank, which is the same stack with a layer of HfO₂, less this stack's. The blank's layer has as many cations as this one. What HSE06 adds to the blank is taken from a blank with eight. No cell was tested for whether bonds still join the silica to the hafnia.", "check_against_measurements": "At this dose the method failed its check. With La, Al and Y, mean shifts from the blank were 0.165 V off, where predicting no shift gives 0.166, though the three came out in the measured order. From the stack with no layer, which wasn't the check's zero, they were 0.05 V off. The measured values were interpolated or scaled from other doses, and the other elements and quantities are unchecked at this one. Measured with Mg alone, in other stacks: −0.2 V (Ritzenthaler et al., ICICDT 2015) and −0.5 V (Sato et al., VLSI Symposium 2008), both at unknown doses. No measured shift was compared for V.", "limits": "There is no silicon channel, gate metal or fixed charge, and the layer was put at the interface by hand. The potentials have no explicit long-range electrostatics. PET-MAD's energies favour large dipoles more than r²SCAN's do, so it probably exaggerates differences between layers. The slab's free faces can set its gap. The melt's height is fixed by an assumed volume for each oxide, which the added thickness mostly repeats.", "note": "This is one small glass. Its step scatters from glass to glass by 0.6 to 1.2 V, depending on the layer, so only the mean of many is a prediction. A state's shares are as the DFT code divides it among the atoms, and another division would give other shares.", "zero_of_the_shifts": "The blank only adds HfO₂ to HfO₂, which should shift nothing, yet its vacuum step lies 0.21 ± 0.05 V from that of the stack with no layer, for an unknown cause. So the zero of these shifts is unsure by about that much, and those from the blank were mostly more negative than the measured ones. This layer's mean shift is negative from the blank and positive from the stack with no layer, so the calculation doesn't show which way it moves a threshold.", "threshold_shift_of_all_cells_V": {"mean": -0.188, "standard_error": 0.069, "cells": 125, "mean_from_the_stack_with_no_layer": 0.022}, "r2SCAN": {"vacuum_step_hafnia_less_silica_eV": -0.342, "slab_gap_eV": 1.804, "highest_filled_state_shares": {"O": 0.95, "Si": 0.0, "Hf": 0.05, "V": 0.0, "Mg": 0.0}, "lowest_empty_state_shares": {"O": 0.26, "Si": 0.0, "Hf": 0.04, "V": 0.71, "Mg": 0.0}, "threshold_shift_V": -1.039, "largest_force_left_eV_per_angstrom": 0.118, "dopants": {"Mg": {"effective_coordination_number": 4.36, "oxygen_bond_angstrom": 1.984, "share_of_its_oxygens_on_Si": 0.67, "share_of_its_oxygens_on_Hf": 0.67}, "V": {"effective_coordination_number": 4.26, "oxygen_bond_angstrom": 1.742, "share_of_its_oxygens_on_Si": 0.22, "share_of_its_oxygens_on_Hf": 0.67}}, "Si_O_Si_bridges": 39, "oxygens_on_one_Si": 18, "O_O_bonds": 0}, "structure_from_the_learned_potentials": {"cell_angstrom": [10.5, 10.5, 28.0], "elements": "O O Si O O O O O O O Si O O O Si Si O O Si Si O O Si Si O O Si O Si Si O Si Si Si Si Si O Si Si O Si O Si O O O O O Si O O O O O O Si O O O O O O O Si O O Si O O O O O Hf O O Hf O O O O O Hf Hf Hf O Hf O O O O Hf O O O Hf O O Hf Hf O O O O O O O Hf O O O Hf Hf Hf O O O O O O O O Hf O O O Hf Hf Hf O Hf O Hf O O Hf O O O O Hf Hf Hf O O O V O Mg O O O O V Mg O", "tags": "01011101001011010000100101111100011100000000010100001111011111011111100021121221221111222221221111221121121221112112212122112112122221121122122111111111111", "positions_angstrom": [[8.918, 8.432, 8.465], [7.107, 9.998, 16.817], [9.775, 1.052, 7.231], [7.244, 10.361, 14.075], [9.946, 8.738, 10.749], [7.625, 9.89, 10.208], [4.837, 8.443, 8.063], [3.76, 3.721, 14.496], [6.283, 1.078, 8.679], [0.777, 1.049, 6.644], [8.304, 6.229, 11.759], [5.702, 6.305, 5.635], [0.273, 0.6, 11.357], [4.86, 6.33, 9.99], [7.134, 6.383, 6.507], [7.262, 9.295, 15.335], [3.78, 4.45, 5.38], [2.109, 9.531, 5.519], [1.842, 8.138, 6.36], [5.511, 2.351, 8.033], [9.835, 6.317, 12.26], [2.535, 3.349, 7.333], [4.111, 5.93, 6.03], [8.626, 3.435, 10.492], [6.579, 3.515, 7.81], [2.139, 9.085, 14.89], [0.303, 1.612, 10.111], [4.566, 10.465, 14.09], [0.269, 9.554, 11.836], [8.551, 8.571, 9.991], [4.159, 5.885, 7.654], [8.142, 3.76, 7.532], [2.794, 3.078, 8.902], [10.204, 2.7, 14.896], [3.5, 5.612, 10.625], [1.002, 5.214, 15.802], [8.94, 2.442, 6.932], [2.239, 0.499, 6.217], [9.228, 8.556, 6.874], [8.087, 7.658, 6.105], [5.133, 6.892, 8.497], [8.111, 5.044, 6.507], [3.501, 2.99, 6.069], [4.367, 2.756, 9.102], [4.866, 2.257, 6.559], [10.136, 2.955, 10.744], [2.849, 6.98, 5.711], [5.977, 2.194, 13.869], [3.508, 9.333, 8.392], [3.264, 0.193, 7.498], [6.653, 6.576, 8.049], [2.259, 8.384, 7.929], [7.906, 7.165, 10.499], [2.6, 6.948, 10.848], [3.952, 4.897, 12.013], [3.07, 8.456, 11.277], [0.204, 7.961, 6.417], [2.694, 4.506, 9.74], [7.643, 2.148, 10.67], [7.553, 6.794, 13.072], [10.146, 9.178, 13.305], [5.96, 4.683, 13.88], [8.663, 4.085, 9.043], [6.816, 0.787, 10.23], [3.474, 9.429, 10.003], [7.997, 4.574, 11.519], [4.329, 4.921, 13.592], [1.779, 1.997, 9.546], [9.784, 2.572, 16.5], [9.102, 10.183, 6.622], [2.8, 1.732, 5.286], [9.939, 0.973, 8.851], [10.259, 8.071, 22.287], [2.414, 5.145, 16.568], [3.2, 10.359, 17.105], [6.758, 2.823, 22.289], [1.337, 5.284, 19.156], [1.511, 4.116, 22.661], [3.258, 1.348, 20.9], [1.789, 9.138, 11.94], [10.257, 9.322, 20.703], [3.259, 2.821, 22.287], [5.308, 3.367, 15.798], [0.001, 9.384, 18.61], [8.434, 10.451, 19.029], [3.936, 8.396, 14.436], [8.509, 1.677, 22.714], [3.258, 6.598, 20.902], [6.76, 6.598, 20.901], [8.507, 9.366, 22.661], [8.509, 5.485, 21.189], [8.809, 2.483, 18.866], [10.26, 6.6, 20.898], [1.508, 1.675, 22.712], [10.263, 3.758, 18.62], [6.87, 7.176, 17.484], [5.146, 8.099, 18.87], [8.773, 6.339, 17.39], [3.259, 8.072, 22.289], [5.008, 1.675, 22.713], [4.77, 0.227, 19.103], [1.686, 2.788, 18.471], [10.258, 1.349, 20.901], [0.745, 3.957, 14.823], [8.768, 8.661, 15.308], [5.009, 6.925, 22.713], [9.465, 7.099, 14.078], [6.758, 9.321, 20.705], [10.258, 4.072, 20.707], [8.947, 8.04, 18.43], [7.039, 8.954, 18.63], [0.414, 9.96, 15.076], [6.76, 8.07, 22.288], [10.118, 10.376, 16.901], [8.361, 6.017, 15.423], [5.004, 4.116, 22.662], [8.505, 4.118, 22.663], [5.794, 0.617, 11.499], [6.759, 1.348, 20.902], [3.924, 7.531, 16.83], [8.511, 6.925, 22.714], [5.008, 0.235, 21.188], [0.623, 6.6, 15.047], [8.693, 5.204, 18.957], [3.258, 4.072, 20.703], [2.887, 4.452, 18.343], [8.373, 1.385, 17.354], [1.507, 0.236, 21.186], [4.604, 5.552, 18.856], [5.008, 5.486, 21.189], [5.008, 9.366, 22.662], [8.507, 0.237, 21.188], [6.758, 4.07, 20.706], [10.38, 5.125, 17.018], [3.24, 1.33, 18.365], [1.507, 9.366, 22.659], [5.564, 5.304, 16.431], [6.84, 2.338, 16.517], [3.259, 9.32, 20.704], [10.259, 2.822, 22.289], [3.274, 8.929, 18.49], [1.508, 5.486, 21.189], [1.507, 6.925, 22.714], [4.131, 2.903, 17.404], [4.096, 6.412, 14.207], [5.151, 6.625, 17.592], [1.658, 0.097, 19.121], [6.503, 6.353, 14.728], [8.958, 2.885, 13.945], [6.017, 8.278, 15.066], [4.156, 8.434, 12.449], [1.454, 8.131, 18.259], [5.849, 0.625, 13.31], [7.38, 3.531, 13.238], [0.507, 1.298, 14.552]]}, "structure_after_r2SCAN": {"cell_angstrom": [10.5, 10.5, 28.0], "elements": "O O Si O O O O O O O Si O O O Si Si O O Si Si O O Si Si O O Si O Si Si O Si Si Si Si Si O Si Si O Si O Si O O O O O Si O O O O O O Si O O O O O O O Si O O Si O O O O O Hf O O Hf O O O O O Hf Hf Hf O Hf O O O O Hf O O O Hf O O Hf Hf O O O O O O O Hf O O O Hf Hf Hf O O O O O O O O Hf O O O Hf Hf Hf O Hf O Hf O O Hf O O O O Hf Hf Hf O O O V O Mg O O O O V Mg O", "tags": "01011101001011010000100101111100011100000000010100001111011111011111100021121221221111222221221111221121121221112112212122112112122221121122122111111111111", "positions_angstrom": [[8.918, 8.432, 8.465], [7.038, 10.23, 16.744], [9.775, 1.052, 7.231], [7.201, 10.529, 14.013], [9.874, 8.78, 10.766], [7.563, 9.882, 10.197], [4.837, 8.443, 8.063], [3.725, 3.867, 14.513], [6.283, 1.078, 8.679], [0.777, 1.049, 6.644], [8.28, 6.252, 11.722], [5.702, 6.305, 5.635], [0.28, 0.635, 11.34], [4.877, 6.313, 9.982], [7.134, 6.383, 6.507], [7.217, 9.483, 15.291], [3.78, 4.45, 5.38], [2.109, 9.531, 5.519], [1.842, 8.138, 6.36], [5.511, 2.351, 8.033], [9.799, 6.372, 12.236], [2.535, 3.349, 7.333], [4.111, 5.93, 6.03], [8.624, 3.444, 10.496], [6.579, 3.515, 7.81], [2.096, 9.242, 14.836], [0.3, 1.639, 10.096], [4.512, 10.611, 14.085], [0.236, 9.599, 11.816], [8.506, 8.581, 9.977], [4.159, 5.885, 7.654], [8.142, 3.76, 7.532], [2.794, 3.078, 8.902], [10.237, 2.881, 14.84], [3.498, 5.633, 10.612], [0.963, 5.428, 15.753], [8.94, 2.442, 6.932], [2.239, 0.499, 6.217], [9.228, 8.556, 6.874], [8.087, 7.658, 6.105], [5.133, 6.892, 8.497], [8.111, 5.044, 6.507], [3.501, 2.99, 6.069], [4.367, 2.756, 9.102], [4.866, 2.257, 6.559], [10.143, 2.984, 10.727], [2.849, 6.98, 5.711], [5.918, 2.34, 13.796], [3.508, 9.333, 8.392], [3.264, 0.193, 7.498], [6.653, 6.576, 8.049], [2.259, 8.384, 7.929], [7.882, 7.158, 10.445], [2.62, 6.984, 10.806], [3.934, 4.949, 12.013], [3.058, 8.494, 11.262], [0.204, 7.961, 6.417], [2.695, 4.512, 9.735], [7.675, 2.133, 10.642], [7.505, 6.868, 12.998], [10.118, 9.302, 13.297], [5.93, 4.816, 13.905], [8.663, 4.085, 9.043], [6.801, 0.802, 10.228], [3.461, 9.464, 9.989], [7.981, 4.592, 11.508], [4.296, 5.049, 13.588], [1.776, 2.0, 9.528], [9.781, 2.772, 16.426], [9.102, 10.183, 6.622], [2.8, 1.732, 5.286], [9.939, 0.973, 8.851], [10.168, 8.377, 22.219], [2.371, 5.408, 16.525], [3.094, 10.682, 17.021], [6.667, 3.129, 22.222], [1.257, 5.592, 19.086], [1.42, 4.422, 22.594], [3.167, 1.654, 20.832], [1.731, 9.114, 11.887], [10.166, 9.629, 20.636], [3.167, 3.128, 22.22], [5.259, 3.614, 15.831], [-0.072, 9.655, 18.554], [8.359, 10.726, 18.963], [3.894, 8.546, 14.43], [8.418, 1.984, 22.646], [3.167, 6.905, 20.834], [6.668, 6.904, 20.834], [8.416, 9.672, 22.594], [8.418, 5.792, 21.121], [8.735, 2.756, 18.781], [10.168, 6.906, 20.83], [1.416, 1.982, 22.644], [10.198, 4.028, 18.572], [6.811, 7.438, 17.45], [5.068, 8.394, 18.78], [8.718, 6.605, 17.34], [3.168, 8.378, 22.221], [4.917, 1.982, 22.645], [4.658, 0.503, 19.03], [1.597, 3.094, 18.427], [10.167, 1.655, 20.833], [0.772, 4.141, 14.797], [8.713, 8.83, 15.278], [4.918, 7.232, 22.646], [9.406, 7.26, 14.014], [6.666, 9.628, 20.637], [10.166, 4.379, 20.639], [8.889, 8.308, 18.377], [6.978, 9.224, 18.572], [0.392, 10.146, 15.043], [6.669, 8.377, 22.221], [10.05, 10.615, 16.834], [8.298, 6.222, 15.382], [4.913, 4.423, 22.594], [8.414, 4.424, 22.596], [5.746, 0.692, 11.468], [6.668, 1.655, 20.834], [3.874, 7.84, 16.717], [8.42, 7.232, 22.646], [4.917, 0.542, 21.121], [0.575, 6.784, 14.95], [8.619, 5.486, 18.89], [3.167, 4.378, 20.636], [2.82, 4.753, 18.321], [8.347, 1.638, 17.28], [1.416, 0.542, 21.118], [4.53, 5.878, 18.805], [4.917, 5.792, 21.122], [4.916, 9.672, 22.594], [8.416, 0.543, 21.121], [6.667, 4.377, 20.638], [10.315, 5.357, 16.946], [3.137, 1.628, 18.31], [1.415, 9.673, 22.592], [5.507, 5.572, 16.408], [6.84, 2.599, 16.409], [3.167, 9.627, 20.637], [10.167, 3.128, 22.222], [3.204, 9.242, 18.41], [1.416, 5.792, 21.122], [1.416, 7.232, 22.646], [4.09, 3.206, 17.44], [4.072, 6.553, 14.164], [5.085, 6.922, 17.526], [1.566, 0.385, 19.052], [6.445, 6.532, 14.671], [9.007, 3.062, 13.865], [5.992, 8.45, 15.013], [4.135, 8.549, 12.436], [1.39, 8.429, 18.162], [5.782, 0.769, 13.275], [7.359, 3.663, 13.297], [0.531, 1.471, 14.502]]}, "run_times": ["melt and quench of 2 cells with the learned potential PET-MAD, 64 runs (155 atoms): 1,816 to 5,618 s each on 4 vCPUs (AMD EPYC, Intel Xeon).", "r²SCAN relaxation, 128 runs (155 atoms): 90 to 798 s each on 16 vCPUs (AMD EPYC, Intel Xeon).", "HSE06 single point, 4 runs (155 atoms): 434 to 780 s each on 16 vCPUs (AMD EPYC)."]}